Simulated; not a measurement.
{"formula": "WFeNi2", "space_group": "I-4m2", "property": "electric field gradients and quadrupole couplings", "method": {"name": "r²SCAN", "program": "our DFT code", "known_error": "In our tests on 74 crystals, none a known magnet or with a U, 83 quadrupole couplings lay typically 10% from the measured ones, but small ones can be far off, and in four salts with nearly degenerate d orbitals Fe's Mössbauer splittings were mostly 1.6 to 3 times too large."}, "notes": ["The gradients are for atoms at rest. Vzz is the tensor's principal value of largest size. A coupling is the size of eQVzz/h, for the isotope's tabulated quadrupole moment Q (Stone, IAEA, INDC(NDS)-0833, 2021). A site's number counts its element's sites in the structure's order.", "Spin–orbit coupling is left out, which can move the gradients at and beside W. In our tests it moved some heavy elements' by next to nothing, and Bi's in Bi₂Se₃ by over half.", "We haven't compared a gradient at W with measurement, so the known error doesn't cover it.", "The gradients are those of the magnetic state, whose order, uneven filling of the orbitals or slight distortion can give a site a gradient or an asymmetry that the structure's symmetry forbids. Where it makes a site's atoms differ, the largest is given. An NQR line leaves out the hyperfine field of that order, which would split it.", "The remaining notes are on the crystal's structure and ground state.", "r²SCAN puts the magnetic metals Cr, Fe and Co too low in energy beside many of their compounds, so one that has been made can seem unstable, most of all where that element is among its competing phases.", "r²SCAN can give a metal moments that are too large, or that the real one lacks, and can choose the wrong order."], "caution": "Some of these results are doubtful; see the notes after them.", "values": {"sites": {"W": {"Vzz_1e21_V_per_m2": -1.06, "asymmetry": 0.0}, "Fe": {"Vzz_1e21_V_per_m2": -2.81, "asymmetry": 0.0}, "Ni1": {"Vzz_1e21_V_per_m2": -2.12, "asymmetry": 0.0, "Vzz_axis": "along c", "isotope": "61Ni", "quadrupole_coupling_size_MHz": 8.29, "highest_NQR_line_MHz": 4.14}, "Ni2": {"Vzz_1e21_V_per_m2": -0.97, "asymmetry": 0.0, "Vzz_axis": "along c", "isotope": "61Ni", "quadrupole_coupling_size_MHz": 3.79, "highest_NQR_line_MHz": 1.9}}}, "structure": {"cell": {"a": 3.643, "c": 7.146}, "sites": [["W", "2a", 0, 0, 0], ["Fe", "2c", 0, 0.5, 0.25], ["Ni", "2b", 0, 0, 0.5], ["Ni", "2d", 0, 0.5, 0.75]], "relaxed_in": "r²SCAN", "starting_structure": "a calculated one from the Alexandria database"}, "ground_state": {"method": "r²SCAN", "program": "our DFT code", "energy_above_hull_meV_per_atom": 188, "magnetic_order": "ferromagnetic"}, "notes_on_the_results": {"notes": ["By Löwdin's projections, Ni1's d orbitals hold 8.80 electrons, and dxy + dx²−y² − (dxz + dyz)/2 − dz² is −0.09, with z along the axis of Vzz; Ni2's d orbitals hold 8.78 electrons, and dxy + dx²−y² − (dxz + dyz)/2 − dz² is 0.00, with z along the axis of Vzz. These counts move charge from anions to cations, so they compare only between sites with like neighbours, and to about 0.03 electron. A positive imbalance makes Vzz more positive, but uneven p orbitals, which aren't counted, often outweigh it.", "The gradient at Ni1 and Ni2 is less sure than the known error says. In our repeats of gradients over 0.3 × 10²¹ V/m² that passed our other checks, our DFT code's and VASP's sizes differed by over a quarter at 17 of 48 sites of Ni and 12 of 44 of Ir, against 4% of all others.", "At W and Fe, a coarser mesh of k-points may change the gradient by up to a quarter, or by 0.04 × 10²¹ V/m² where it is small."]}, "run_times": {"this_property": ["Our DFT code, r²SCAN single point with electric field gradients, 2 runs (4 atoms, spin-polarised): 62 s (8,192 k-points) and 2.5 min (21,296 k-points) on 16 vCPUs (Intel Xeon).", "Our DFT code, r²SCAN single point (4 atoms, 4,800 k-points, spin-polarised): 2.9 min on 4 vCPUs (Intel Xeon).", "Together these used 68 vCPU-minutes."]}}